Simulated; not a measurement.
{"formula": "MgZnO2", "space_group": "P3m1", "property": "phonon spectrum", "method": {"name": "harmonic phonons by finite displacements in r²SCAN", "program": "The DFT code for the forces and phonopy 4.13 for the interpolation, with our own scripts for the force constants and sums", "known_error": "In our tests of r²SCAN on insulators without moments, the highest optical frequency at Γ, without any longitudinal shift, was typically 1.3% from the measured one (91 crystals) and the entropy at 298 K 1.2% (62), with nine in ten within about 6 and 4%, but one soft polar mode was 30% too low."}, "notes": ["The force constants are from frozen waves at 13 distinct wavevectors, on a superlattice that is at least 13 Å across.", "The LO–TO splitting is from Born charges and ε∞ found by perturbation theory with r²SCAN.", "The optical frequencies at Γ are without the shift of the longitudinal modes.", "The sums over the modes are given whether or not the crystal survives to each temperature, and leave out anharmonicity and thermal expansion.", "An instability between the calculated wavevectors could be missed, as could a weak one to a uniform strain.", "The Debye temperature is that of a Debye spectrum with the same mean frequency, and can lie far from the usual one, which rests on the sound waves.", "The dispersion's lines are in the reciprocal axes of the conventional cell, and run from Γ up to the wave that doubles the primitive cell. A point with * is interpolated, which is least sure for the lowest branches, and can make a real mode imaginary. At ζ = 0 the longitudinal modes have their shift for that direction.", "The remaining notes are on the crystal's structure and ground state.", "The gap of an oxide of Zn, Cd, In or tetravalent Sn in r²SCAN is often half the real one."], "values": {"has_imaginary_modes": false, "highest_frequency_cm-1": 666, "optical_frequencies_at_gamma_cm-1": [135, 135, 323, 406, 406, 451, 541, 541, 541], "highest_longitudinal_frequency_at_gamma_cm-1": 666, "frequencies_at_zone_boundary_cm-1": {"A": [79, 79, 117, 117, 180, 270, 404, 404, 541, 541, 555, 640], "M": [102, 152, 215, 223, 284, 417, 446, 468, 493, 543, 552, 558], "L": [122, 130, 137, 213, 309, 427, 446, 475, 509, 542, 549, 554]}, "dispersion_cm-1": {"(ζ, 0, 0)": {"ζ = 0": [0, 0, 0, 135, 135, 323, 406, 451, 466, 541, 541, 666], "ζ = 1/8*": [45, 50, 97, 148, 185, 319, 412, 451, 481, 535, 541, 660], "ζ = 1/4": [79, 97, 167, 179, 275, 315, 427, 452, 507, 521, 542, 639], "ζ = 3/8*": [97, 136, 206, 209, 289, 378, 440, 460, 502, 527, 543, 602], "ζ = 1/2": [102, 152, 215, 223, 284, 417, 446, 468, 493, 543, 552, 558]}, "(ζ, ζ, 0)": {"ζ = 0": [0, 0, 0, 135, 135, 323, 406, 451, 466, 541, 541, 666], "ζ = 1/6*": [105, 110, 174, 216, 281, 318, 440, 455, 509, 515, 546, 627], "ζ = 1/4": [140, 148, 208, 279, 286, 374, 462, 475, 491, 519, 551, 579], "ζ = 1/3*": [155, 161, 214, 273, 332, 387, 471, 474, 494, 528, 532, 565], "ζ = 1/2": [102, 152, 215, 223, 284, 417, 446, 468, 493, 543, 552, 558]}, "(0, 0, ζ)": {"ζ = 0": [0, 0, 0, 135, 135, 338, 406, 406, 541, 541, 541, 643], "ζ = 1/8*": [27, 27, 57, 133, 133, 331, 405, 405, 541, 541, 543, 642], "ζ = 1/4": [51, 51, 111, 128, 128, 312, 405, 405, 541, 541, 548, 641], "ζ = 3/8*": [71, 71, 121, 121, 157, 286, 404, 404, 541, 541, 553, 640], "ζ = 1/2": [79, 79, 117, 117, 180, 270, 404, 404, 541, 541, 555, 640]}}, "density_of_states": {"bin_width_cm-1": 40, "percent_of_modes": [0, 2, 8, 11, 6, 5, 3, 9, 2, 3, 7, 11, 9, 16, 6, 3, 1]}, "mean_frequency_cm-1": 361, "mean_frequency_by_element_cm-1": {"Mg": 360, "Zn": 185, "O": 451}, "debye_temperature_of_the_mean_frequency_K": 693, "widest_gap_cm-1": 0, "zero_point_energy_meV_per_atom": 67.2, "vibrational_free_energy_meV_per_atom": {"50 K": 67, "100 K": 66, "200 K": 58, "298 K": 42, "600 K": -41, "1000 K": -206}, "vibrational_entropy_J_per_K_mol_atoms": {"50 K": 1.0, "100 K": 4.2, "200 K": 11.6, "298 K": 18.4, "600 K": 33.3, "1000 K": 45.5}, "isochoric_heat_capacity_J_per_K_mol_atoms": {"50 K": 2.6, "100 K": 7.1, "200 K": 14.7, "298 K": 19.0, "600 K": 23.2, "1000 K": 24.3}, "isochoric_specific_heat_at_298_K_J_per_g_K": 0.624, "mean_on_site_force_constant_N_per_m": {"Mg": 218, "Zn": 176, "O": 208}, "rms_displacement_along_one_axis_at_298_K_Å": {"Mg": 0.079, "Zn": 0.083, "O": 0.081}, "rms_displacement_along_one_axis_at_0_K_Å": {"Mg": 0.05, "Zn": 0.042, "O": 0.054}, "rms_displacement_by_axis_at_298_K_Å": {"Mg": {"c": 0.087, "perpendicular to c": 0.075}, "Zn": {"c": 0.083, "perpendicular to c": 0.083}, "O": {"c": 0.084, "perpendicular to c": 0.079}}}, "structure": {"cell": {"a": 3.261, "c": 5.128}, "sites": [["Mg", "1a", 0, 0, 0], ["Zn", "1b", "1/3", "2/3", 0.4939], ["O", "1a", 0, 0, 0.6131], ["O", "1b", "1/3", "2/3", 0.1078]], "relaxed_in": "r²SCAN", "starting_structure": "a calculated one from the Materials Project"}, "ground_state": {"method": "r²SCAN", "program": "dft", "energy_above_hull_meV_per_atom": 53, "magnetic_order": "none"}, "notes_on_the_results": {"notes": ["The zone's boundary is listed only where a wave doubles the cell. The softest mode there has 84% of its kinetic energy on Zn and 16% on O, and moves the atoms mostly perpendicular to c. Zn moves furthest.", "The spectrum has no gap wider than 6 cm⁻¹."]}, "run_times": {"this_property": ["r²SCAN single point, 13 runs: from 7 s (4 atoms, 576 k-points) to 17 s (8 atoms, 288 k-points) on 4 vCPUs (AMD EPYC), summing to 2.7 min.", "r²SCAN single point, 70 runs (16 atoms, 144 k-points): 9 to 13 s each on 16 vCPUs, summing to 13 min.", "r²SCAN single point, 16 runs (8 atoms, 288 k-points): 19 to 22 s each on 4 vCPUs (AMD EPYC), summing to 5.4 min.", "r²SCAN DFPT permittivity and Born charges with their ground state (4 atoms, 384 k-points, further k-points of its own for the field's response): 14 s on 4 vCPUs (AMD EPYC).", "phonopy, phonon spectrum and thermal properties from given force constants (4 atoms): 2 s on 4 vCPUs (Intel Xeon).", "phonopy, phonon density of states from given force constants (4 atoms): 2 s on 4 vCPUs (Intel Xeon).", "phonopy, phonon dispersion from given force constants (4 atoms): 1 s on 4 vCPUs (Intel Xeon).", "Together these used 4.0 vCPU-hours."]}}